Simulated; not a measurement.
{"formula": "CoF2", "space_group": "P4_2/mnm", "property": "the elastic constants, and the bulk, shear and Young's moduli", "method": {"name": "small strains, starting from the crystal as relaxed in r²SCAN+rVV10", "program": "our DFT code", "run_in": "r²SCAN+rVV10", "as_run": ["Our DFT code strained the relaxed crystal, in r²SCAN+rVV10."], "in_general": "The cell is strained slightly along each independent direction, its atoms are relaxed, and the elastic constants are read from the stresses, in the ground state's own method and magnetic order. The moduli are Hill's means for a dense polycrystal at 0 K. They say how a perfect crystal gives at first, and nothing of when it yields or breaks. Our DFT code, VASP or ABINIT gives the forces and stresses, and our own scripts fit the constants to them. Outside our DFT code they also relax the atoms, and they correct VASP's stress for its cutoff."}, "notes": ["Our DFT code strained the relaxed crystal, in r²SCAN+rVV10."], "caution": "Some of these results are doubtful; see the notes after them.", "structure": {"cell": {"a": 4.639, "c": 3.181}, "sites": [["Co", "2a", 0, 0, 0], ["F", "4f", 0.3038, 0.3038, 0]], "relaxed_in": "r²SCAN+rVV10", "starting_structure": "a measured one from the Crystallography Open Database"}, "values": {"bulk_modulus_in_GPa": 123, "shear_modulus_in_GPa": 35, "Young's_modulus_in_GPa": 95}, "notes_on_the_results": {"notes": ["Elastic constants in GPa (atoms relaxed under strains of about 1%, x along a and y in the plane of a and b): C₁₁ = 134, C₁₂ = 117, C₁₃ = 102, C₃₃ = 215, C₄₄ = 37.2, C₆₆ = 95.4.", "A polycrystal, by Hill's mean: bulk modulus 123 GPa, shear modulus 34.8 GPa, Young's modulus 95.3 GPa, Poisson's ratio 0.37. The crystal is so anisotropic that the mean is only a rough guide, since Reuss's and Voigt's bounds put the shear modulus between 24.6 and 44.9 GPa."]}, "run_times": {"this_calculation": ["Our DFT code, r²SCAN+rVV10 relaxation in a fixed cell for the elastic constants, 5 runs (6 atoms, 250 k-points, spin-polarised): from 8 s (1 step) to 81 s (3 steps) on 16 vCPUs (AMD EPYC), summing to 2.6 min."]}}